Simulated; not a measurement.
{"material": "amorphous SiO₂/largely crystalline HfO₂ with an oxide layer of 75% Ho and 25% U", "family": "dipole layers between amorphous silica and largely crystalline hafnia", "design": {"dopant": "U", "codopant": "Ho", "share": 75}, "added_cations_1e14_per_cm2": {"Ho": 5.44, "U": 1.81}, "method": "Learned potentials made this structure. NEP89 quenched the two films, and PET-MAD relaxed them, and then, with every mass set to 25 u, melted the middle of the stack at 5000 K, held it at 3200 K for 4.5 ps, cooled it to 1400 K in 9 ps and then to 100 K, and relaxed it. r²SCAN in our DFT code at 500 eV (PAW, Γ point, dipole correction) then relaxed it for up to 12 steps, towards 0.12 eV/Å. Atoms tagged 0 stayed where the potentials put them, and those tagged 2 moved as one body. The undoped stacks' and crystalline oxides' values were calculated beforehand in our DFT code, with the same PAW files. A threshold shift is the vacuum step of a blank, which is the same stack with a layer of HfO₂, less this stack's. The learned potential is poor for open 4f shells, so it melted Y in place of Ho, and only the DFT relaxation tells the two apart. There Ho is trivalent, with its 4f electrons held in the core, so their levels are left out of the gap.", "check_against_measurements": "This method missed its check: for six elements, differences between mean shifts were 0.32 V off, where 0.25 was allowed and predicting no change gives 0.44. That supports a large change's direction, and not its size. The other quantities are unchecked. No measured shift was compared for Ho. No measured shift was compared for U.", "limits": "There is no silicon channel, gate metal or fixed charge, and the layer was put at the interface by hand. The potentials have no explicit long-range electrostatics. PET-MAD's energies favour large dipoles more than r²SCAN's do, so it probably exaggerates differences between layers. The slab's free faces can set its gap. The melt's height is fixed by an assumed volume for each oxide, which the added thickness mostly repeats.", "note": "This is one small glass. Its step scatters from glass to glass by 0.6 to 1.2 V, depending on the layer, so only the mean of many is a prediction. A state's shares are as our DFT code divides it among the atoms, and another division would give other shares.", "caution": "Some of these results are doubtful; see the notes after them.", "zero_of_the_shifts": "The blank only adds HfO₂ to HfO₂, which should shift nothing, yet its vacuum step lies 0.26 ± 0.05 V from that of the stack with no layer, for an unknown cause. So the zero of these shifts is unsure by about that much, and those from the blank were mostly more negative than the measured ones. This layer's mean shift is negative from the blank and positive from the stack with no layer, so the calculation doesn't show which way it moves a threshold.", "threshold_shift_of_all_cells_V": {"mean": -0.225, "standard_error": 0.073, "cells": 126, "mean_from_the_stack_with_no_layer": 0.042}, "r2SCAN": {"vacuum_step_hafnia_less_silica_eV": -0.845, "slab_gap_eV": 1.876, "highest_filled_state_shares": {"Si": 0.0, "O": 0.95, "Hf": 0.04, "Ho": 0.0, "U": 0.0}, "lowest_empty_state_shares": {"Si": 0.01, "O": 0.14, "Hf": 0.0, "Ho": 0.0, "U": 0.85}, "threshold_shift_V": -0.628, "largest_force_left_eV_per_angstrom": 0.118, "dopants": {"Ho": {"effective_coordination_number": 5.32, "oxygen_bond_angstrom": 2.259, "share_of_its_oxygens_on_Si": 0.41, "share_of_its_oxygens_on_Hf": 0.56}, "U": {"effective_coordination_number": 4.24, "oxygen_bond_angstrom": 1.987, "share_of_its_oxygens_on_Si": 0.4, "share_of_its_oxygens_on_Hf": 0.3}}, "Si_O_Si_bridges": 41, "oxygens_on_one_Si": 14, "O_O_bonds": 0}, "structure_from_the_learned_potentials": {"cell_angstrom": [10.5, 10.5, 30.0], "elements": "Si Si O O O O O Si O O Si O O O Si O O O Si O O Si Si O O O O Si O O O O Si O Si O Si O Si O O O O O Si O Si Si Si O O Si Si O O O O O O Si O O O O O Si O Si Si O Si O O O O Hf O Hf Hf Hf O O O O O O Hf Hf Hf O O O Hf Hf Hf O O O O O Hf O O O O Hf Hf O O Hf O Hf O O O Hf Hf O O O Hf Hf O O Hf O Hf Hf O Hf O Hf O O O O O O O O O O O O O O O O O Ho O Ho O Ho O Ho O O Ho U Ho O O O U O O", "tags": "00011101010000001100100100011011000111101101111110000000010110110001011022212212211211211212211211212222111122221212121212111122212211111111222211111111111111111111111", "positions_angstrom": [[7.484, 8.54, 6.399], [7.099, 0.85, 6.388], [1.597, 6.34, 6.057], [5.374, 0.227, 12.303], [6.775, 6.53, 13.206], [8.135, 0.25, 11.903], [4.735, 9.194, 9.066], [2.697, 7.058, 11.306], [6.748, 2.186, 5.521], [2.156, 9.614, 14.33], [2.865, 2.581, 6.524], [6.34, 3.605, 7.632], [8.898, 7.745, 6.446], [1.711, 3.65, 6.087], [1.023, 4.974, 6.698], [5.766, 0.5, 7.287], [4.005, 6.113, 11.008], [9.693, 2.219, 11.363], [5.43, 6.338, 6.162], [4.28, 2.982, 5.884], [9.984, 4.625, 10.039], [6.027, 9.98, 8.538], [9.657, 0.68, 8.218], [1.576, 2.997, 15.417], [5.428, 6.012, 7.778], [2.886, 7.628, 8.014], [1.308, 4.886, 8.3], [4.949, 4.761, 10.929], [1.405, 6.345, 10.604], [9.919, 5.189, 6.506], [6.574, 0.221, 9.869], [9.322, 0.732, 14.342], [6.574, 5.019, 8.414], [10.076, 2.051, 9.012], [5.82, 3.424, 6.091], [1.568, 3.105, 10.358], [6.639, 10.227, 11.407], [4.93, 8.285, 13.524], [5.904, 5.251, 13.722], [6.456, 7.503, 5.733], [3.089, 1.029, 10.424], [0.263, 10.39, 11.926], [7.07, 8.876, 7.947], [3.296, 1.379, 13.483], [6.503, 8.098, 13.136], [6.273, 4.951, 9.979], [0.172, 3.246, 16.197], [4.854, 0.958, 13.721], [9.546, 0.58, 11.108], [3.097, 2.569, 8.123], [2.08, 8.963, 5.927], [1.762, 10.338, 6.758], [2.645, 7.499, 6.409], [8.332, 1.097, 7.408], [2.472, 10.2, 8.202], [7.482, 9.965, 5.587], [10.321, 6.966, 8.457], [2.722, 8.55, 10.45], [4.007, 6.961, 5.72], [0.511, 5.768, 9.413], [5.329, 4.749, 17.235], [2.395, 1.121, 6.003], [9.452, 10.343, 9.62], [4.119, 3.52, 10.336], [0.201, 0.15, 7.087], [9.241, 6.435, 7.336], [7.943, 5.784, 8.027], [10.475, 3.073, 10.183], [3.154, 8.936, 8.935], [2.516, 7.646, 12.761], [2.985, 2.491, 9.784], [5.884, 4.93, 5.435], [5.591, 4.129, 22.549], [5.594, 7.629, 22.542], [8.119, 0.635, 22.743], [4.586, 6.516, 17.94], [8.116, 7.634, 22.74], [4.335, 0.629, 24.126], [9.538, 8.247, 17.428], [9.584, 4.131, 24.138], [2.865, 7.626, 22.733], [4.099, 10.31, 19.63], [8.785, 8.363, 19.647], [0.344, 0.642, 22.545], [0.724, 8.167, 18.515], [7.844, 5.912, 20.99], [4.336, 4.127, 24.131], [5.543, 0.913, 20.442], [9.434, 7.056, 20.868], [5.625, 2.381, 24.506], [2.466, 4.337, 18.961], [0.34, 4.129, 22.555], [9.585, 7.632, 24.127], [8.55, 1.532, 17.917], [5.689, 2.794, 17.748], [3.185, 2.375, 24.561], [9.777, 2.246, 19.486], [7.677, 3.704, 18.353], [0.376, 9.384, 24.489], [4.76, 2.725, 19.612], [1.753, 9.38, 23.022], [0.343, 7.628, 22.544], [2.869, 0.632, 22.735], [3.186, 9.377, 24.547], [5.399, 7.967, 19.124], [7.026, 9.088, 18.936], [1.199, 6.036, 18.258], [7.044, 2.352, 20.988], [8.435, 5.887, 24.56], [9.588, 0.633, 24.129], [5.596, 0.639, 22.547], [1.749, 2.379, 23.035], [2.749, 6.056, 16.796], [5.624, 9.38, 24.493], [6.55, 0.825, 18.677], [7.001, 5.882, 23.031], [1.211, 2.595, 19.084], [8.116, 4.132, 22.752], [1.816, 0.916, 18.246], [3.186, 5.882, 24.557], [3.798, 7.478, 20.751], [7.003, 9.384, 23.03], [2.084, 2.604, 20.873], [7.22, 2.087, 16.489], [2.391, 9.55, 18.873], [6.729, 9.674, 20.833], [4.334, 7.626, 24.121], [1.748, 5.876, 23.034], [8.438, 9.382, 24.558], [3.576, 4.172, 20.592], [0.375, 5.884, 24.505], [7.001, 2.383, 23.037], [10.204, 8.929, 15.735], [4.463, 5.544, 14.377], [8.544, 10.061, 17.765], [4.114, 2.373, 16.621], [2.243, 8.973, 20.853], [2.972, 7.376, 18.907], [6.666, 8.618, 11.582], [4.604, 10.436, 15.005], [8.437, 2.382, 24.565], [5.624, 5.88, 24.498], [0.377, 2.379, 24.508], [2.865, 4.128, 22.749], [2.491, 5.937, 21.078], [7.473, 8.976, 14.065], [9.856, 7.839, 13.111], [0.556, 4.003, 17.6], [10.342, 5.648, 19.863], [2.621, 0.925, 15.821], [10.049, 6.292, 17.082], [8.501, 3.869, 20.392], [5.598, 4.393, 12.364], [8.013, 5.308, 16.714], [5.909, 2.091, 13.997], [7.88, 2.539, 14.49], [2.877, 9.354, 16.833], [7.622, 7.427, 17.478], [2.487, 10.276, 12.06], [3.582, 8.403, 15.054], [3.43, 4.3, 15.725], [4.937, 7.64, 16.237], [10.13, 1.796, 16.73], [9.439, 3.96, 15.454], [9.595, 9.446, 13.837], [6.942, 4.578, 14.787], [4.733, 5.709, 19.954]]}, "structure_after_r2SCAN": {"cell_angstrom": [10.5, 10.5, 30.0], "elements": "Si Si O O O O O Si O O Si O O O Si O O O Si O O Si Si O O O O Si O O O O Si O Si O Si O Si O O O O O Si O Si Si Si O O Si Si O O O O O O Si O O O O O Si O Si Si O Si O O O O Hf O Hf Hf Hf O O O O O O Hf Hf Hf O O O Hf Hf Hf O O O O O Hf O O O O Hf Hf O O Hf O Hf O O O Hf Hf O O O Hf Hf O O Hf O Hf Hf O Hf O Hf O O O O O O O O O O O O O O O O O Ho O Ho O Ho O Ho O O Ho U Ho O O O U O O", "tags": "00011101010000001100100100011011000111101101111110000000010110110001011022212212211211211212211211212222111122221212121212111122212211111111222211111111111111111111111", "positions_angstrom": [[7.484, 8.54, 6.399], [7.099, 0.85, 6.388], [1.597, 6.34, 6.057], [5.467, 0.191, 12.341], [6.886, 6.332, 12.979], [8.126, 0.312, 11.915], [4.735, 9.194, 9.066], [2.78, 6.973, 11.274], [6.748, 2.186, 5.521], [2.111, 9.454, 14.052], [2.865, 2.581, 6.524], [6.34, 3.605, 7.632], [8.898, 7.745, 6.446], [1.711, 3.65, 6.087], [1.023, 4.974, 6.698], [5.766, 0.5, 7.287], [4.118, 6.103, 10.93], [9.696, 2.222, 11.37], [5.43, 6.338, 6.162], [4.28, 2.982, 5.884], [10.007, 4.625, 10.055], [6.027, 9.98, 8.538], [9.657, 0.68, 8.218], [1.704, 2.581, 15.294], [5.428, 6.012, 7.778], [2.886, 7.628, 8.014], [1.308, 4.886, 8.3], [5.005, 4.722, 10.884], [1.475, 6.324, 10.554], [9.919, 5.189, 6.506], [6.573, 0.223, 9.866], [9.458, 0.382, 14.31], [6.574, 5.019, 8.414], [10.076, 2.051, 9.012], [5.82, 3.424, 6.091], [1.575, 3.052, 10.368], [6.678, 10.188, 11.389], [5.067, 8.1, 13.373], [6.116, 5.026, 13.592], [6.456, 7.503, 5.733], [3.19, 1.05, 10.376], [0.281, 10.378, 11.827], [7.07, 8.876, 7.947], [3.314, 1.32, 13.462], [6.646, 7.91, 12.982], [6.34, 4.937, 9.975], [0.282, 2.686, 16.052], [4.832, 0.814, 13.755], [9.534, 0.592, 11.09], [3.097, 2.569, 8.123], [2.08, 8.963, 5.927], [1.762, 10.338, 6.758], [2.645, 7.499, 6.409], [8.332, 1.097, 7.408], [2.472, 10.2, 8.202], [7.482, 9.965, 5.587], [10.321, 6.966, 8.457], [2.78, 8.53, 10.511], [4.007, 6.961, 5.72], [0.517, 5.769, 9.409], [5.611, 4.126, 16.909], [2.395, 1.121, 6.003], [9.409, 10.345, 9.608], [4.115, 3.56, 10.251], [0.201, 0.15, 7.087], [9.241, 6.435, 7.336], [7.943, 5.784, 8.027], [10.482, 3.069, 10.19], [3.154, 8.936, 8.935], [2.628, 7.214, 12.833], [3.005, 2.505, 9.756], [5.884, 4.93, 5.435], [5.742, 3.456, 22.283], [5.744, 6.957, 22.276], [8.269, -0.037, 22.477], [4.744, 5.868, 17.586], [8.266, 6.961, 22.474], [4.485, -0.044, 23.86], [9.688, 7.61, 17.204], [9.735, 3.459, 23.872], [3.015, 6.953, 22.467], [4.316, 9.587, 19.305], [8.886, 7.675, 19.352], [0.495, -0.031, 22.279], [0.848, 7.513, 18.319], [7.979, 5.245, 20.728], [4.487, 3.454, 23.866], [5.701, 0.262, 20.18], [9.551, 6.411, 20.611], [5.775, 1.708, 24.24], [2.493, 3.634, 18.762], [0.491, 3.456, 22.289], [9.735, 6.96, 23.861], [8.704, 0.898, 17.658], [5.834, 2.167, 17.521], [3.336, 1.702, 24.295], [9.855, 1.555, 19.29], [7.821, 3.05, 18.145], [0.527, 8.711, 24.223], [4.9, 2.07, 19.373], [1.904, 8.707, 22.756], [0.493, 6.955, 22.279], [3.019, -0.041, 22.47], [3.336, 8.704, 24.281], [5.59, 7.223, 18.908], [7.131, 8.438, 18.656], [1.341, 5.372, 18.022], [7.19, 1.682, 20.73], [8.586, 5.214, 24.294], [9.739, -0.04, 23.864], [5.746, -0.034, 22.281], [1.9, 1.706, 22.769], [2.959, 5.206, 16.631], [5.775, 8.707, 24.228], [6.704, 0.236, 18.401], [7.151, 5.209, 22.766], [1.273, 1.936, 18.873], [8.267, 3.46, 22.486], [1.998, 0.276, 18.088], [3.337, 5.209, 24.292], [3.982, 6.783, 20.446], [7.154, 8.711, 22.764], [2.205, 1.903, 20.632], [7.4, 1.514, 16.217], [2.535, 8.888, 18.672], [6.89, 9.029, 20.548], [4.484, 6.954, 23.856], [1.899, 5.204, 22.768], [8.588, 8.71, 24.292], [3.673, 3.485, 20.322], [0.526, 5.211, 24.24], [7.151, 1.71, 22.771], [10.377, 8.381, 15.529], [4.734, 5.279, 14.365], [8.698, 9.438, 17.525], [4.153, 1.813, 16.525], [2.41, 8.33, 20.608], [3.149, 6.788, 18.588], [6.768, 8.578, 11.473], [4.531, 10.129, 14.863], [8.588, 1.709, 24.3], [5.775, 5.208, 24.232], [0.527, 1.706, 24.243], [3.016, 3.455, 22.483], [2.656, 5.278, 20.806], [7.66, 8.727, 13.913], [10.042, 7.63, 12.801], [0.508, 3.431, 17.485], [10.491, 5.018, 19.646], [2.526, 0.479, 15.798], [10.2, 5.688, 16.811], [8.624, 3.203, 20.153], [5.643, 4.187, 12.263], [8.156, 4.688, 16.54], [5.733, 2.048, 14.187], [7.905, 2.116, 14.242], [2.781, 8.788, 16.508], [7.747, 6.8, 17.18], [2.459, 10.42, 11.996], [3.589, 8.056, 14.767], [3.739, 3.613, 15.323], [4.871, 7.32, 16.063], [10.457, 1.17, 16.619], [9.5, 3.276, 15.29], [9.815, 9.142, 13.715], [7.252, 4.274, 14.486], [4.803, 4.995, 19.565]]}, "notes_on_the_results": {"known_limit": "Where our DFT code holds a lanthanide's 4f shell in the core, it uses pslibrary's PAW files with an added f projector. That projector was set by agreement with VASP, so a repeat in VASP isn't wholly independent. "}, "run_times": ["melt and quench of 2 cells with the learned potential PET-MAD, 64 runs (167 atoms): 2,405 to 5,706 s each on 4 vCPUs (AMD EPYC, Intel Xeon).", "r²SCAN relaxation in our DFT code, 128 runs (167 atoms): 357 to 2,439 s each on 16 vCPUs (AMD EPYC, Intel Xeon).", "HSE06 single point in our DFT code, 4 runs (167 atoms): 671 to 1,507 s each on 16 vCPUs (AMD EPYC, Intel Xeon)."]}